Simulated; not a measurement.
{"property": "XPS core-level shifts at a defect", "host": "rutile SnO₂", "formula": "SnO2", "space_group": "P4_2/mnm", "defect": "Ta on a site of Sn next to a vacancy of Sn", "symbol": "Ta_Sn–v_Sn(-3)", "charge": -3, "series": ["Core-level shifts of Ta in rutile SnO₂", "Core-level shifts of the host's atoms around a guest on a site of Sn next to a vacancy of Sn in rutile SnO₂"], "method": "Every value is calculated by DFT, and not measured, in the plane-wave PAW program VASP 6.6.1. The cell has 120 sites, on a lattice from r²SCAN in our DFT code, with one mean-value k-point, a cutoff of 410 eV and the PAW files O, Sn_d and Ta_pv. The start is the lowest state of this charge in an earlier search of many sites, shapes and spins, in r²SCAN and HSE06. Its relaxation is in the meta-GGA r²SCAN, as a closed shell. That state's bonds, charges and core levels are used to choose at most three atoms, within 5.5 Å of the defect. On that structure, r²SCAN, the screened hybrid HSE06 and the GGA PBEsol give each one's binding energy as the difference of two total energies (ΔSCF), without and with a whole core hole. Its electron leaves the cell, the valence electrons relax, and the atoms and the other core electrons are held. The hole has no spin, and there is no spin–orbit coupling. Such an energy holds a constant of the PAW file, so only its shift is given, from a reference in the same supercell. Our own code aligns each cell with the perfect one by its far atoms' core levels, and takes out the potential of a charged defect's images, as Kumagai and Oba's point charges (Phys. Rev. B 89, 195205) in the crystal's calculated static permittivity. Bader charges are from critic2, with the smooth valence density summed in the whole density's basins, so they can differ from all-electron ones. The warm-ups start from neutral atoms' density, which in a charged cell draws a harmless warning from VASP's mixer (BRMIX).", "definitions": "A positive shift is to a higher binding energy. It's that between two peaks of one sample, with one Fermi level, in the limit of few defects. A defect that moves the Fermi level also moves all the peaks together, which isn't counted. A charged defect's own potential is counted, with no screening by free carriers or by a nearby defect of the other sign. The initial-state part is from the Kohn–Sham core level in the ground state, and the screening part is the rest, which is negative where the electrons screen the hole better than at the reference. The final state is the one that an SCF with a closed shell reached, and there are no satellites, widths or intensities. Few atoms lie beside a dilute defect, so a shift doesn't show that its peak could be seen. A small v is a vacancy.", "lab_check": "This method missed its lab check, whose mark was a mean miss of 25%. On 36 shifts of a host's atom with one or two known bonds changed, r²SCAN's mean miss was 0.63 eV, or 56% of the measured shifts' mean size (59% in HSE06 and 52% in PBEsol). Of the 34 that were measured at 0.3 eV or more, it gave 33 the right sign and 1 almost no shift, but it gave the smaller shift of Si–H in silicon the wrong sign. All are lines of O, C, Si, Ge or As, so no metal's line was checked, and none was measured at a lone defect in a bulk crystal. They are of the same bond at a surface, at an interface or in a film, where its strain, screening and charge differ. Our shift was too large in 13 of the 14 where our defect was charged (mostly O–H), and too small in 15 of the 22 where it was neutral. On 6 shifts between two forms of a guest, mostly in heavily doped or implanted samples, r²SCAN's mean miss was 2.55 eV (89%), with every sign right. Most of that miss is from two shifts in SiO₂ between forms of opposite charge, which it made about 2.5 times too large.", "known_error": "In our tests in r²SCAN, a cell about twice as large moved 35 shifts at 16 charged defects by a mean 0.02 eV (1.5% of their mean size) and at most 0.08, and 12 shifts at 6 neutral ones by a mean 0.04 eV (6%) and at most 0.15, at a deep defect in silicon. A cutoff of 600 eV with harder PAW files for the light elements moved 20 shifts by a mean 0.01 eV (0.7%). Like atoms' core levels in the perfect cells differ by up to 0.04 eV, and mostly by under 0.01, so a shift of under 0.1 eV means little. Searching 61 defects again, with three times the random moves, found a lower state at 7 of their 183 stable charges (4%).", "notes": ["In our test on one pair of gas molecules, the frozen core of this PAW file for Ta made the Ta 4f shift 16% larger than all-electron ΔSCF's in PySCF."], "lines": [{"line": "Ta 4f", "atom": "Ta1", "which": "the defect's own Ta", "neighbours_in_r²SCAN": "6 O at 1.83 to 2.15 Å", "Bader_charge_in_r²SCAN_e": 2.9, "against": "the line of Ta_Sn(+1) in the same crystal", "shift_eV": {"r²SCAN": -2.23, "HSE06": -2.33, "PBEsol": -2.11}, "agreement_between_methods": "The three methods agree on the sign. They span 0.22 eV, or 10% of their mean size.", "parts_in_r²SCAN_eV": {"initial_state": -2.4, "screening": 0.17}, "alignment_and_images_included_in_r²SCAN_eV": -1.45, "reference_sites_in_r²SCAN": [{"neighbours": "6 O at 2.00 to 2.01 Å", "Bader_charge_e": 2.98}]}, {"line": "O 1s", "atom": "O3", "which": "the O whose bonds the defect changes most, or one of several such, which is on or near a site of its own, 1.8 Å from the nearest part of the defect", "neighbours_in_r²SCAN": "1 Ta at 1.83 Å and 1 Sn at 1.99 Å", "Bader_charge_in_r²SCAN_e": -1.14, "against": "the line of O in the perfect crystal", "shift_eV": {"r²SCAN": -1.54, "HSE06": -1.57, "PBEsol": -1.47}, "agreement_between_methods": "The three methods agree on the sign. They span 0.10 eV, or 7% of their mean size.", "parts_in_r²SCAN_eV": {"initial_state": -1.46, "screening": -0.08}, "alignment_and_images_included_in_r²SCAN_eV": -1.24, "reference_sites_in_r²SCAN": [{"neighbours": "3 Sn at 2.06 to 2.07 Å", "Bader_charge_e": -1.29}]}, {"line": "O 1s", "atom": "O10", "which": "of the O at and around the defect, the one with the largest initial-state shift, which is on or near a site of its own, 2.2 Å from the nearest part of the defect", "neighbours_in_r²SCAN": "2 Sn at 1.92 to 1.95 Å", "Bader_charge_in_r²SCAN_e": -1.24, "against": "the line of O in the perfect crystal", "shift_eV": {"r²SCAN": -2.6, "HSE06": -2.63, "PBEsol": -2.45}, "agreement_between_methods": "The three methods agree on the sign. They span 0.18 eV, or 7% of their mean size.", "parts_in_r²SCAN_eV": {"initial_state": -2.66, "screening": 0.06}, "alignment_and_images_included_in_r²SCAN_eV": -1.17, "reference_sites_in_r²SCAN": [{"neighbours": "3 Sn at 2.06 to 2.07 Å", "Bader_charge_e": -1.29}]}], "structure_in_r²SCAN": {"shape": "One Ta lies on a 6-fold site of Sn, with 6 O at 1.83 to 2.15 Å. A 6-fold site of Sn is empty, 3.05 Å from the Ta.", "largest_force_eV_per_Å": 0.03, "triplet_above_the_closed_shell_at_this_structure_and_k_point_eV": 2.3, "nearest_and_most_shifted_atoms": {"columns": "atom, x, y and z (Å from the defect's middle), Bader charge (e), and initial-state shift (eV; O 1s, Sn 3d and Ta 4f) from its own site in the perfect crystal, or for one of the defect's own atoms from its reference", "rows": ["Ta1 0.000 0.000 -1.526 +2.90 -2.40", "O2 0.987 -0.995 -0.344 -1.14 -1.46", "O3 -0.987 0.995 -0.344 -1.14 -1.46", "O4 1.446 1.431 -1.692 -1.29 -0.85", "O5 -1.445 -1.432 -1.692 -1.29 -0.86", "O6 1.492 1.488 1.493 -1.18 -2.27", "O7 -1.491 -1.488 1.493 -1.18 -2.27", "O8 0.905 -0.907 -3.248 -1.30 -0.98", "O9 -0.905 0.907 -3.248 -1.30 -0.98", "O10 -0.978 0.989 3.244 -1.24 -2.66", "O11 0.979 -0.989 3.245 -1.24 -2.66", "Sn12 0.000 0.000 4.612 +2.57 -1.64", "Sn13 0.000 0.000 -4.879 +2.56 -0.77", "Sn14 2.324 2.319 3.079 +2.54 -1.08", "Sn15 -2.324 -2.319 3.079 +2.54 -1.08", "O16 -1.475 3.343 1.511 -1.29 -0.89", "Sn17 -2.337 2.346 3.132 +2.55 -1.14"]}, "references": {"Ta_Sn(+1)": "One Ta lies on a 6-fold site of Sn, with 6 O at 2.00 to 2.01 Å."}, "primitive_cell_Å": ["0.0000 0.0000 3.2007", "4.7596 0.0000 0.0000", "0.0000 4.7596 0.0000"], "supercell_matrix": [[-2, 2, -1], [2, -1, -2], [-2, -2, 1]], "nearest_image_Å": 12.4}, "run_times": ["r²SCAN relaxation in VASP, with core levels and a triplet's single point, 2 runs (119 to 120 atoms): 501 to 1,159 s each on 16 vCPUs (AMD EPYC).", "r²SCAN relaxation of the perfect cell in VASP, with core levels (120 atoms): 275 s on 16 vCPUs (AMD EPYC).", "r²SCAN single point in VASP, and its Bader charges in critic2, 3 runs (119 to 120 atoms): 169 to 314 s each on 16 vCPUs (AMD EPYC).", "r²SCAN single points without a core hole and with each, in VASP, from a semilocal warm-up, 3 runs (119 to 120 atoms): 394 to 683 s each on 16 vCPUs (AMD EPYC, Intel Xeon).", "HSE06 single point without a core hole, in VASP, from a semilocal warm-up, 3 runs (119 to 120 atoms): 693 to 1,006 s each on 16 vCPUs (AMD EPYC, Intel Xeon).", "HSE06 single point with a core hole, in VASP, from a semilocal warm-up, 5 runs (119 to 120 atoms): 734 to 1,243 s each on 16 vCPUs (AMD EPYC).", "PBEsol single points without a core hole and with each, in VASP, from a semilocal warm-up, 3 runs (119 to 120 atoms): 293 to 444 s each on 16 vCPUs (AMD EPYC).", "PBEsol single point without a core hole, in VASP, from a semilocal warm-up (120 atoms): 95 s on 16 vCPUs (Intel Xeon)."]}